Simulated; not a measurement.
{"property": "hyperfine couplings of a paramagnetic defect, as ESR and ENDOR would see them", "host": "hexagonal La₂O₃", "formula": "La2O3", "defect": "Zr on a site of La next to a vacancy of O", "symbol": "Zr_La–v_O", "charge": -2, "spin_S": "3/2", "lies_on": "site 2 of O's 2 kinds (4 La at a mean 2.39 Å in the crystal)", "method": "Every coupling is calculated by DFT, and not measured, in the plane-wave PAW program VASP 6.6.1 (a patched build), with the tensors as in Szász, Hornos, Marsman and Gali (Phys. Rev. B 88, 075202). Each is under its method's name: the screened hybrid HSE06; DD-PBE0, an unscreened hybrid with a share of 1/ε∞ = 0.225 of exact exchange (with ε∞ from r²SCAN in our DFT code); the meta-GGA r²SCAN; or the GGA PBEsol. With less exact exchange a trapped carrier tends to spread further. The cell has 120 sites, on r²SCAN's lattice from our DFT code, with the Γ point alone, a cutoff of 400 eV and the PAW files La_GW, O and Zr_sv_GW. The starting structure and the spin came from an earlier search over sites, shapes and spins, in r²SCAN and HSE06 in our DFT code. HSE06 relaxed it at that spin, aiming at forces under 0.05 eV/Å. Each method was then made self-consistent at that one structure and spin, from HSE06's orbitals. The contact term includes VASP's perturbative term for the core's polarisation at O, which VASP finds with a GGA's potential in every method. It leaves out the frozen core's polarisation at La and Zr. No quadrupole coupling is given for La, as the field gradient there depends too much on the PAW file or on spin–orbit coupling. No zero-field splitting is given, since this method can't give one for spins on heavier atoms or on separate anions. The calculation is scalar-relativistic, with no spin–orbit coupling, and so has no g shift and no orbital term. It has no vibrations either. Nuclear spins, moments and abundances are from EasySpin's table, after Stone (IAEA INDC(NDS)-0658 and 0650).", "lab_check": "Couplings of a host's own d metal, or of a guest like it, with spin in its d shell are hardly checked, and may be as poor as those of other transition metals. For transition-metal guests' own nuclei, the method missed its check against 28 measured couplings: HSE06's median error in a coupling's size was 39%, with 8 within 30%. DD-PBE0's was 39%, r²SCAN's 51% and PBEsol's 48%. Even the 16 d³ and d⁵ ions of V to Fe, which have little orbital moment, were all too small in size in HSE06, by 30 to 57%. The 5 d⁷ and d⁸ ions of Co, Ni and Cu, whose orbital term is left out, were all too large, by 15 to 216%. For nuclei other than transition-metal guests' own, the method passed its check against 73 measured couplings of 45 centres: HSE06's median error in a coupling's size was 7%, with 65 within 30%. DD-PBE0's was 7%, r²SCAN's 10% and PBEsol's 19%. HSE06's median error in 16 measured quadrupole couplings' sizes was 8%, and 58 of 71 centres had the point group of their source's model. Signs weren't checked, and many of the measured values were read from abstracts or from others' tables. Another 8 measured centres have no finished calculation.", "known_error": "In tests in HSE06 on a few centres, the largest coupling of the atom with the most spin changed by up to 7% in a cell twice as large (5 centres, in SiC, AlN, Si₃N₄ and HfO₂), by up to 3% with a higher cutoff and finer grids (9 centres), and by under 1% when relaxed further (10). In the first two of those tests, weaker couplings changed by up to 11% and 6%. All of those were at the Γ point. For five more centres in smaller cells of InGaZnO₄, In₂O₃ and ZnO, three of them at a mean-value point, the higher cutoff and finer grids changed none by over 4%. In narrower gaps the spin reaches further, and the errors are larger: for Se⁺ in Si, in PBEsol, 512 sites on a mesh changed the nearest Si's coupling by about 20%, and a weaker one by over a factor of two. Each PAW file was tested on a few small radicals or free ions, against all-electron X2C in PySCF in the same functional, with the coupling's operator by our own code. Each isotope below has VASP's error in a for the worst test with s-like spin, and for the worst with pure p or d spin, whose a comes from polarisation alone, where there was such a test. Those errors are percentages of the all-electron HSE06 value, and a positive one lies on the side away from zero. With p or d spin, much of r²SCAN's and PBEsol's difference from HSE06 in a is this error in the core's treatment, so b and the atoms' spins compare the functionals more fairly. The field gradients weren't tested in that way. Quadrupole couplings of B, Zn, Ga, Ge and In may be somewhat off. Searching 61 defects again, with three times the random moves, found a lower state at 7 of their 183 stable charges (4%).", "definitions": "Couplings are for H = S·A·I, with the state's whole spin S, and include the sign of the isotope's magnetic moment. The isotropic part a is the contact term. The axial part b is half of the dipolar principal value of largest size, so an axial tensor has a + 2b along its axis and a − b across it. At g = 2, 28.0 MHz splits a line by 1 mT. Vzz is the electric field gradient's principal value of largest size, and η is |Vxx − Vyy|/|Vzz|. In the methods other than HSE06, b and Vzz are from the principal values whose axes lie nearest to HSE06's. An atom's spin is the net spin, in electrons, of all the space that is nearer to it than to any other atom, so a vacancy's is shared among its neighbours. The parts by angular momentum are those within its PAW sphere, which misses much of a diffuse orbital and can take in some of a neighbour's. Places are in Å from the defect's middle. They and the axes are in the Cartesian frame of the primitive cell below. A small v is a vacancy.", "notes": ["Another state, with S = 1/2, was relaxed too, and in HSE06 lies 0.16 eV above this one.", "Spin lies in the d shell of La. Except in high-spin d⁵ and octahedral d³, the missing orbital term can change its couplings by up to a factor of three, or even their sign.", "A small a of Zr is rough, and wasn't used in finding the point group. The couplings were calculated with VASP's fine grid doubled. "], "structure_in_HSE06": {"in_words": "One Zr lies 0.42 Å from a 7-fold site of La, with 3 O at 2.06 Å. A 4-fold site of O is empty, 2.03 Å from the Zr.", "atoms_as_element_x_y_z_spin": ["Zr 0.00 0.00 1.01 0.33", "O -1.78 1.03 0.98 0.11", "O 1.78 1.03 0.98 0.11", "O 0.00 -2.06 0.96 0.11", "La 0.00 -2.13 -1.65 0.45", "La 1.86 1.08 -1.65 0.45", "La -1.86 1.08 -1.65 0.45", "O -2.06 -1.16 -3.19 0.06", "O 2.06 -1.17 -3.19 0.06", "O 0.00 2.39 -3.21 0.06", "O -2.22 -1.29 3.02 0.00", "O 2.22 -1.29 3.02 0.00", "O 0.00 2.58 3.02 0.00", "La 0.00 0.01 -4.67 0.15"]}, "spin_on_all_atoms_by_element": {"HSE06": {"La": 1.75, "O": 0.92, "Zr": 0.33}, "DD-PBE0": {"La": 1.74, "O": 0.93, "Zr": 0.33}, "r²SCAN": {"La": 1.79, "O": 0.9, "Zr": 0.32}, "PBEsol": {"La": 1.74, "O": 0.9, "Zr": 0.36}}, "isotopes": {"⁹¹Zr": {"I": "5/2", "γ/2π_MHz/T": -3.975, "Q_barn": -0.176, "natural_abundance_percent": 11.22, "tests_on_radicals": {"with pure d spin": {"all_electron_a_in_HSE06_MHz": 241, "VASP's_error_percent": {"HSE06": 16, "r²SCAN": 58}}, "with s-like spin": {"all_electron_a_in_HSE06_MHz": -255, "VASP's_error_percent": {"HSE06": -12, "r²SCAN": -9, "PBEsol": -10}}, "VASP's_error_in_b_in_HSE06_percent": 0}}, "¹³⁹La": {"I": "7/2", "γ/2π_MHz/T": 6.061, "Q_barn": 0.2, "natural_abundance_percent": 99.91, "tests_on_radicals": {"with pure d spin": "none", "with s-like spin": {"all_electron_a_in_HSE06_MHz": 2920, "VASP's_error_percent": {"HSE06": -8, "r²SCAN": -11, "PBEsol": -17}}, "VASP's_error_in_b_in_HSE06_percent": -2}}, "¹⁷O": {"I": "5/2", "γ/2π_MHz/T": -5.774, "Q_barn": -0.0256, "natural_abundance_percent": 0.038, "tests_on_radicals": {"with s-like spin": {"all_electron_a_in_HSE06_MHz": -275, "VASP's_error_percent": {"HSE06": 3, "r²SCAN": 15, "PBEsol": 6}}, "with pure p spin": {"all_electron_a_in_HSE06_MHz": -58.8, "VASP's_error_percent": {"HSE06": 5, "r²SCAN": 69, "PBEsol": 19}}, "VASP's_error_in_b_in_HSE06_percent": 2}}}, "about_the_shells": "No symmetry was imposed on the runs. The approximate point group has those of the crystal's operations that keep the nearby atoms within 0.07 Å (0.2 Å in a flexible network, if its bonds match), and the main spins and their couplings within 15%, in HSE06 or on a mesh if one was run. Spins and tensors are averaged over it, since the supercell and its k-point often have less symmetry than the defect. Where they split like nuclei by more than that, the group found is too low. A shell is the nuclei of one element that lie about as far from the defect's middle and whose principal values match within about 5% of the largest, by symmetry or by chance. Its values are their mean, and its place, neighbours and axis are those of one of them. Only the defect's own atoms, those with the most spin and the most strongly coupled are given, and none that lies nearly as close to the defect's image in the next cell. The values are for one frozen structure, whose spin can be gathered on fewer atoms than ESR finds. A real centre that hops or tunnels between like distortions shows their average, and one on another of the host's sites may differ.", "approximate_point_group": "C3v", "shells": [{"nucleus": "⁹¹Zr", "count": 1, "role": "the defect's own", "place_Å": "0.00 0.00 1.01", "from_the_nearest_atom_with_the_most_spin_Å": 3.42, "neighbours": "3 O at 2.06 Å", "spin_on_each_atom": {"HSE06": 0.328, "DD-PBE0": 0.331, "r²SCAN": 0.315, "PBEsol": 0.365}, "spin_in_its_sphere_in_HSE06": {"s": -0.005, "p": 0.005, "d": 0.148, "f": 0.001}, "isotropic_a_MHz": {"HSE06": 55.0, "DD-PBE0": 55.5, "r²SCAN": 48.9, "PBEsol": 34.3}, "axial_b_MHz": {"HSE06": -1.72, "DD-PBE0": -1.63, "r²SCAN": -2.16, "PBEsol": -0.97}, "principal_values_in_HSE06_MHz": [56.7, 56.7, 51.6], "axis_of_b_in_HSE06": "0.00 0.00 1.00", "quadrupole_coupling_eQVzz/h_MHz": {"HSE06": -88.4, "DD-PBE0": -87.8, "r²SCAN": -88.8, "PBEsol": -78.7}, "η_in_HSE06": 0.0}, {"nucleus": "¹³⁹La", "count": 3, "role": "the one with the most spin in HSE06", "place_Å": "0.00 -2.13 -1.65", "neighbours": "6 O at 2.39 to 2.99 Å", "spin_on_each_atom": {"HSE06": 0.453, "DD-PBE0": 0.45, "r²SCAN": 0.452, "PBEsol": 0.406}, "spin_in_its_sphere_in_HSE06": {"s": 0.006, "p": 0.02, "d": 0.163, "f": 0.023}, "isotropic_a_MHz": {"HSE06": 65.2, "DD-PBE0": 62.6, "r²SCAN": 82.3, "PBEsol": 47.3}, "axial_b_MHz": {"HSE06": 5.72, "DD-PBE0": 5.74, "r²SCAN": 5.9, "PBEsol": 5.3}, "principal_values_in_HSE06_MHz": [76.6, 62.3, 56.6], "axis_of_b_in_HSE06": "0.00 0.99 0.10"}, {"nucleus": "¹³⁹La", "count": 1, "place_Å": "0.00 0.01 -4.67", "from_the_nearest_atom_with_the_most_spin_Å": 3.7, "neighbours": "7 O at 2.36 to 2.79 Å", "spin_on_each_atom": {"HSE06": 0.148, "DD-PBE0": 0.148, "r²SCAN": 0.153, "PBEsol": 0.15}, "spin_in_its_sphere_in_HSE06": {"s": 0.004, "p": 0.009, "d": 0.038, "f": 0.018}, "isotropic_a_MHz": {"HSE06": 57.2, "DD-PBE0": 56.4, "r²SCAN": 58.1, "PBEsol": 52.1}, "axial_b_MHz": {"HSE06": 6.65, "DD-PBE0": 6.73, "r²SCAN": 6.33, "PBEsol": 6.13}, "principal_values_in_HSE06_MHz": [70.5, 50.6, 50.6], "axis_of_b_in_HSE06": "0.00 0.00 1.00"}, {"nucleus": "¹⁷O", "count": 3, "place_Å": "0.00 -2.06 0.96", "from_the_nearest_atom_with_the_most_spin_Å": 2.61, "neighbours": "1 Zr at 2.06 Å and 3 La at 2.41 to 2.61 Å", "spin_on_each_atom": {"HSE06": 0.113, "DD-PBE0": 0.113, "r²SCAN": 0.11, "PBEsol": 0.102}, "spin_in_its_sphere_in_HSE06": {"s": 0.001, "p": 0.027}, "isotropic_a_MHz": {"HSE06": -1.68, "DD-PBE0": -1.61, "r²SCAN": -3.48, "PBEsol": -0.22}, "core's_part_of_a_in_HSE06_MHz": 1.62, "axial_b_MHz": {"HSE06": 1.24, "DD-PBE0": 1.24, "r²SCAN": 1.27, "PBEsol": 1.02}, "principal_values_in_HSE06_MHz": [-4.07, -1.76, 0.8], "quadrupole_coupling_eQVzz/h_MHz": {"HSE06": -1.27, "DD-PBE0": -1.28, "r²SCAN": -1.21, "PBEsol": -1.33}, "η_in_HSE06": 0.8}, {"nucleus": "¹⁷O", "count": 1, "place_Å": "0.00 0.04 -7.15", "from_the_nearest_atom_with_the_most_spin_Å": 5.9, "neighbours": "4 La at 2.34 to 2.49 Å", "spin_on_each_atom": {"HSE06": 0.006, "DD-PBE0": 0.006, "r²SCAN": 0.006, "PBEsol": 0.006}, "spin_in_its_sphere_in_HSE06": {"s": 0.001, "p": 0.003}, "isotropic_a_MHz": {"HSE06": -2.23, "DD-PBE0": -2.2, "r²SCAN": -2.11, "PBEsol": -1.82}, "core's_part_of_a_in_HSE06_MHz": 0.13, "axial_b_MHz": {"HSE06": -0.23, "DD-PBE0": -0.23, "r²SCAN": -0.2, "PBEsol": -0.15}, "principal_values_in_HSE06_MHz": [-2.69, -2.0, -2.0], "axis_of_b_in_HSE06": "0.00 0.00 1.00", "quadrupole_coupling_eQVzz/h_MHz": {"HSE06": -0.67, "DD-PBE0": -0.68, "r²SCAN": -0.65, "PBEsol": -0.74}, "η_in_HSE06": 0.0}, {"nucleus": "¹³⁹La", "count": 3, "place_Å": "-3.87 -2.23 -1.65", "from_the_nearest_atom_with_the_most_spin_Å": 3.87, "neighbours": "7 O at 2.39 to 2.79 Å", "spin_on_each_atom": {"HSE06": 0.029, "DD-PBE0": 0.03, "r²SCAN": 0.032, "PBEsol": 0.037}, "spin_in_its_sphere_in_HSE06": {"p": 0.001, "d": 0.012, "f": 0.005}, "isotropic_a_MHz": {"HSE06": 1.32, "DD-PBE0": 1.32, "r²SCAN": 0.85, "PBEsol": 3.63}, "axial_b_MHz": {"HSE06": 0.65, "DD-PBE0": 0.67, "r²SCAN": 0.61, "PBEsol": 0.75}, "principal_values_in_HSE06_MHz": [2.62, 0.81, 0.52], "axis_of_b_in_HSE06": "0.80 0.46 0.39"}, {"nucleus": "¹⁷O", "count": 6, "place_Å": "1.91 -3.42 -1.00", "from_the_nearest_atom_with_the_most_spin_Å": 2.39, "neighbours": "4 La at 2.35 to 2.43 Å", "spin_on_each_atom": {"HSE06": 0.047, "DD-PBE0": 0.047, "r²SCAN": 0.044, "PBEsol": 0.044}, "spin_in_its_sphere_in_HSE06": {"p": 0.009}, "isotropic_a_MHz": {"HSE06": -0.49, "DD-PBE0": -0.48, "r²SCAN": -1.14, "PBEsol": -0.13}, "core's_part_of_a_in_HSE06_MHz": 0.57, "axial_b_MHz": {"HSE06": -0.64, "DD-PBE0": -0.65, "r²SCAN": -0.66, "PBEsol": -0.54}, "principal_values_in_HSE06_MHz": [-1.77, 0.53, -0.24], "axis_of_b_in_HSE06": "0.38 0.84 0.39", "quadrupole_coupling_eQVzz/h_MHz": {"HSE06": 0.59, "DD-PBE0": 0.59, "r²SCAN": 0.58, "PBEsol": 0.56}, "η_in_HSE06": 0.33}, {"nucleus": "¹⁷O", "count": 3, "place_Å": "2.22 -1.29 3.02", "from_the_nearest_atom_with_the_most_spin_Å": 5.24, "neighbours": "5 La at 2.44 to 2.80 Å", "spin_on_each_atom": {"HSE06": -0.004, "DD-PBE0": -0.004, "r²SCAN": -0.005, "PBEsol": -0.001}, "spin_in_its_sphere_in_HSE06": {"p": -0.003}, "isotropic_a_MHz": {"HSE06": 0.99, "DD-PBE0": 0.95, "r²SCAN": 1.04, "PBEsol": 0.51}, "core's_part_of_a_in_HSE06_MHz": -0.18, "axial_b_MHz": {"HSE06": 0.15, "DD-PBE0": 0.15, "r²SCAN": 0.2, "PBEsol": 0.08}, "principal_values_in_HSE06_MHz": [1.29, 0.88, 0.8], "axis_of_b_in_HSE06": "0.84 -0.48 0.25", "quadrupole_coupling_eQVzz/h_MHz": {"HSE06": 0.89, "DD-PBE0": 0.88, "r²SCAN": 0.74, "PBEsol": 0.72}, "η_in_HSE06": 0.22}], "agreement_between_methods": {"about": "Each is against HSE06. The overlap is 1 − Σ|s − s′|/Σ(|s| + |s′|) over all atoms, and is 1 where their spins are the same. The counts and the mean are over the shells above that have a principal value of 5 MHz or more in HSE06, and the mean is of the changes' sizes, in the principal value whose axis lies nearest to that of HSE06's largest. DD-PBE0 has nearly HSE06's share of exact exchange in this host, so their agreement is little test.", "DD-PBE0": {"overlap_of_the_atoms'_spins": 1.0, "shells_with_the_same_sign_of_a": "3 of 3", "same_strongest_shell": true, "mean_change_in_the_largest_principal_value_percent": 2}, "r²SCAN": {"overlap_of_the_atoms'_spins": 0.98, "shells_with_the_same_sign_of_a": "3 of 3", "same_strongest_shell": true, "mean_change_in_the_largest_principal_value_percent": 11}, "PBEsol": {"overlap_of_the_atoms'_spins": 0.93, "shells_with_the_same_sign_of_a": "3 of 3", "same_strongest_shell": false, "mean_change_in_the_largest_principal_value_percent": 24}}, "host_crystal": {"space_group": "P-3m1", "primitive_cell_Å": ["3.9352 0.0000 0.0000", "-1.9676 3.4080 0.0000", "0.0000 0.0000 6.1270"], "supercell_matrix": [[2, 4, 0], [2, -2, 0], [-1, -2, -2]], "nearest_image_Å": 13.6}, "run_times": ["a rough start in PBEsol or PBEsol+U, an HSE06 relaxation, and the couplings in HSE06 and then in the three other methods, in VASP (119 atoms): 26,409 s on 16 vCPUs (AMD EPYC).", "a rough start in PBEsol or PBEsol+U and an HSE06 relaxation of the other state, in VASP (119 atoms): 18,533 s on 16 vCPUs (Intel Xeon)."]}